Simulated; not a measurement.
{"formula": "C10H9BrO2", "space_group": "P-1", "property": "electric field gradients and quadrupole couplings", "method": {"name": "r²SCAN+rVV10", "program": "dft", "known_error": "In our tests on 74 crystals, 83 quadrupole couplings of various elements lay typically 10% from the measured ones, and within 25% four times in five, though small ones can be far off."}, "notes": ["The gradients are for atoms at rest. Vzz is the tensor's principal value of largest size. A coupling is the size of eQVzz/h, for the isotope's tabulated quadrupole moment Q (Stone, IAEA, INDC(NDS)-0833, 2021). A site's number counts its element's sites in the structure's order.", "Our tests had no ²H. Where water or a CH₃, NH₃ or NH₄ group turns, a measured coupling is an average, and can be far smaller.", "The remaining notes are on the crystal's structure and ground state.", "In a crystal of molecules, the gap in r²SCAN+rVV10 was typically 35 to 45% narrower than by G₀W₀ in our tests."], "caution": "Some of these results are doubtful; see the notes after them.", "values": {"sites": {"C1": {"Vzz_1e21_V_per_m2": 5.09, "asymmetry": 0.33}, "C2": {"Vzz_1e21_V_per_m2": 4.07, "asymmetry": 0.31}, "C3": {"Vzz_1e21_V_per_m2": 2.24, "asymmetry": 0.48}, "C4": {"Vzz_1e21_V_per_m2": -0.77, "asymmetry": 0.89}, "C5": {"Vzz_1e21_V_per_m2": 2.69, "asymmetry": 0.05}, "C6": {"Vzz_1e21_V_per_m2": 1.87, "asymmetry": 0.22}, "C7": {"Vzz_1e21_V_per_m2": 1.69, "asymmetry": 0.3}, "C8": {"Vzz_1e21_V_per_m2": 3.08, "asymmetry": 0.2}, "C9": {"Vzz_1e21_V_per_m2": 3.29, "asymmetry": 0.91}, "C10": {"Vzz_1e21_V_per_m2": -3.36, "asymmetry": 0.24}, "H1": {"Vzz_1e21_V_per_m2": 2.76, "asymmetry": 0.08, "isotope": "2H", "quadrupole_coupling_size_MHz": 0.191, "highest_NQR_line_MHz": 0.147}, "H2": {"Vzz_1e21_V_per_m2": 2.84, "asymmetry": 0.08, "isotope": "2H", "quadrupole_coupling_size_MHz": 0.196, "highest_NQR_line_MHz": 0.151}, "H3": {"Vzz_1e21_V_per_m2": 2.87, "asymmetry": 0.09, "isotope": "2H", "quadrupole_coupling_size_MHz": 0.198, "highest_NQR_line_MHz": 0.153}, "H4": {"Vzz_1e21_V_per_m2": 2.77, "asymmetry": 0.01, "isotope": "2H", "quadrupole_coupling_size_MHz": 0.192, "highest_NQR_line_MHz": 0.144}, "H5": {"Vzz_1e21_V_per_m2": 2.44, "asymmetry": 0.18, "isotope": "2H", "quadrupole_coupling_size_MHz": 0.168, "highest_NQR_line_MHz": 0.134}, "H6": {"Vzz_1e21_V_per_m2": 2.76, "asymmetry": 0.07, "isotope": "2H", "quadrupole_coupling_size_MHz": 0.19, "highest_NQR_line_MHz": 0.146}, "H7": {"Vzz_1e21_V_per_m2": 2.76, "asymmetry": 0.03, "isotope": "2H", "quadrupole_coupling_size_MHz": 0.191, "highest_NQR_line_MHz": 0.144}, "H8": {"Vzz_1e21_V_per_m2": 2.88, "asymmetry": 0.06, "isotope": "2H", "quadrupole_coupling_size_MHz": 0.199, "highest_NQR_line_MHz": 0.152}, "H9": {"Vzz_1e21_V_per_m2": 2.8, "asymmetry": 0.03, "isotope": "2H", "quadrupole_coupling_size_MHz": 0.193, "highest_NQR_line_MHz": 0.146}, "O1": {"Vzz_1e21_V_per_m2": -16.0, "asymmetry": 0.01, "isotope": "17O", "quadrupole_coupling_size_MHz": 9.91, "highest_NQR_line_MHz": 2.97}, "O2": {"Vzz_1e21_V_per_m2": 14.4, "asymmetry": 0.43, "isotope": "17O", "quadrupole_coupling_size_MHz": 8.93, "highest_NQR_line_MHz": 2.59}, "Br": {"Vzz_1e21_V_per_m2": 73.3, "asymmetry": 0.04, "Vzz_axis": "towards a neighbouring C", "isotope": "79Br", "quadrupole_coupling_size_MHz": 547, "highest_NQR_line_MHz": 274}}}, "structure": {"cell": {"a": 5.714, "b": 7.629, "c": 10.878, "alpha": 106.1, "beta": 104.34, "gamma": 93.67}, "sites": [["C", "2i", 0.0038, 0.265, 0.0436], ["C", "2i", 0.1737, 0.9316, 0.1871], ["C", "2i", 0.1872, 0.867, 0.0601], ["C", "2i", 0.2227, 0.3416, 0.0124], ["C", "2i", 0.2682, 0.1131, 0.4188], ["C", "2i", 0.2898, 0.7143, 0.582], ["C", "2i", 0.3401, 0.0659, 0.3005], ["C", "2i", 0.365, 0.6687, 0.4667], ["C", "2i", 0.4121, 0.244, 0.5315], ["C", "2i", 0.4347, 0.8437, 0.699], ["H", "2i", 0.0119, 0.8803, 0.2092], ["H", "2i", 0.0962, 0.0446, 0.419], ["H", "2i", 0.117, 0.648, 0.5831], ["H", "2i", 0.1677, 0.4135, 0.9381], ["H", "2i", 0.2239, 0.7988, 0.8084], ["H", "2i", 0.2527, 0.5663, 0.377], ["H", "2i", 0.3187, 0.2307, 0.9705], ["H", "2i", 0.3408, 0.9144, 0.0308], ["H", "2i", 0.3452, 0.4368, 0.1028], ["O", "2i", 0.012, 0.6831, 0.8399], ["O", "2i", 0.3659, 0.8863, 0.8111], ["Br", "2i", 0.3019, 0.3081, 0.6871]], "relaxed_in": "r²SCAN+rVV10", "starting_structure": "a measured one from the Crystallography Open Database"}, "ground_state": {"method": "r²SCAN+rVV10", "program": "dft", "energy_above_hull_meV_per_atom": 214, "magnetic_order": "none"}, "notes_on_the_results": {"notes": ["By Löwdin's projections, Br's p orbital along the axis of Vzz holds 1.21 electrons, and the two across it 1.94 each on average. These counts move charge from anions to cations, so they compare only between sites with like neighbours, and to about 0.03 electron. In our tests such counts followed large changes of a gradient, but not always those of about 10%.", "Where the asymmetry is near 1, Vzz's sign and axis say little."]}, "run_times": {"this_property": ["r²SCAN+rVV10 single point with electric field gradients (44 atoms, 96 k-points): 17 s on 16 vCPUs (AMD EPYC).", "r²SCAN+rVV10 single point (44 atoms, 96 k-points): 20 s on 16 vCPUs (AMD EPYC).", "Together these used 9.9 vCPU-minutes."]}}